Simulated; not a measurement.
{"formula": "Cs3Fe2Br9", "space_group": "P6_3/mmc", "property": "phonon spectrum", "method": {"name": "harmonic phonons by finite displacements in r²SCAN+U+rVV10", "program": "The DFT code for the forces and phonopy 4.13 for the interpolation, with our own scripts for the force constants and sums", "known_error": "In our tests of r²SCAN on magnetic insulators, mostly with a U, the highest optical frequency at Γ, without any longitudinal shift, was typically 1% from the measured one and at worst 35% (17 crystals), and the entropy, which lacks the spins' part, up to 22% too low (4)."}, "notes": ["The force constants are from frozen waves at 6 distinct wavevectors, on a superlattice that is at least 15 Å across.", "Its magnetic state has less symmetry than its space group, as has any distortion that comes with it, which can split modes, and where it makes two kinds of one named point, the softer is listed.", "The LO–TO splitting is from Born charges and ε∞ found by perturbation theory with PBEsol+U, on the crystal as relaxed in PBEsol+U, with a U of 3.5 eV on Fe, so the longitudinal modes and the highest frequency are less sure than the rest.", "The optical frequencies at Γ are without the shift of the longitudinal modes.", "The sums over the modes are given whether or not the crystal survives to each temperature, and leave out anharmonicity, thermal expansion and the spins' part.", "An instability between the calculated wavevectors could be missed, as could a weak one to a uniform strain.", "The Debye temperature is that of a Debye spectrum with the same mean frequency, and can lie far from the usual one, which rests on the sound waves.", "The dispersion's lines are in the reciprocal axes of the conventional cell, and run from Γ up to the wave that doubles the primitive cell. A point with * is interpolated, which is least sure for the lowest branches, and can make a real mode imaginary. At ζ = 0 the longitudinal modes have their shift for that direction. The moments make some equivalent directions unlike. Each line is only one of those, and its indices don't say which.", "The remaining notes are on the crystal's structure and ground state.", "In our tests on five chlorides and bromides, the gap in r²SCAN with a U was up to 1.5 eV too narrow.", "r²SCAN+U+rVV10 can choose the wrong magnetic order, or give one to a crystal that really has none."], "values": {"has_imaginary_modes": false, "highest_frequency_cm-1": 254, "optical_frequencies_at_gamma_cm-1": [20, 20, 24, 24, 34, 34, 36, 46, 46, 46, 47, 49, 49, 50, 51, 51, 52, 53, 53, 57, 58, 58, 58, 58, 60, 60, 61, 61, 63, 63, 63, 67, 67, 68, 69, 72, 72, 77, 78, 85, 88, 88, 88, 91, 91, 92, 93, 94, 94, 113, 114, 114, 114, 116, 116, 117, 117, 118, 118, 118, 118, 119, 119, 125, 126, 153, 163, 165, 166, 210, 213, 213, 218, 218, 230, 231, 236, 236, 236, 243, 244], "highest_longitudinal_frequency_at_gamma_cm-1": 253, "frequencies_at_zone_boundary_cm-1": {"A": [11, 11, 11, 11, 23, 23, 31, 31, 31, 31, 48, 48, 48, 48, 48, 48, 48, 48, 54, 54, 54, 54, 54, 54, 60, 60, 62, 62, 62, 62, 63, 63, 64, 64, 65, 65, 70, 70, 71, 71, 78, 78, 86, 86, 89, 89, 89, 89, 93, 93, 94, 94, 114, 114, 115, 115, 115, 115, 117, 117, 117, 117, 118, 118, 119, 119, 125, 125, 162, 162, 166, 166, 215, 215, 215, 215, 234, 234, 234, 234, 235, 235, 244, 244], "M": [26, 28, 34, 34, 35, 40, 41, 41, 42, 44, 44, 45, 49, 50, 51, 52, 53, 53, 54, 54, 54, 55, 57, 59, 60, 61, 63, 63, 63, 63, 64, 65, 66, 67, 69, 71, 72, 72, 75, 76, 83, 83, 83, 85, 86, 88, 90, 90, 91, 91, 94, 95, 110, 110, 113, 115, 116, 116, 116, 117, 117, 117, 118, 119, 121, 122, 123, 126, 149, 152, 161, 161, 202, 208, 212, 217, 218, 230, 230, 231, 232, 235, 242, 254], "L": [29, 29, 30, 30, 40, 40, 40, 40, 42, 42, 46, 46, 50, 50, 50, 50, 53, 53, 55, 55, 56, 56, 58, 58, 60, 60, 62, 62, 63, 63, 64, 64, 68, 68, 69, 69, 73, 73, 74, 74, 83, 83, 84, 84, 86, 86, 91, 91, 91, 91, 94, 94, 110, 110, 114, 114, 116, 116, 116, 116, 117, 117, 118, 118, 121, 121, 124, 124, 151, 151, 161, 161, 205, 205, 214, 214, 222, 222, 232, 232, 233, 233, 250, 250]}, "dispersion_cm-1": {"(ζ, 0, 0)": {"ζ = 0": [0, 0, 0, 20, 20, 24, 24, 34, 35, 36, 46, 46, 47, 47, 49, 49, 50, 51, 51, 53, 53, 53, 57, 57, 58, 59, 59, 60, 60, 61, 63, 63, 63, 65, 67, 68, 69, 72, 72, 73, 77, 78, 85, 88, 88, 88, 91, 91, 92, 93, 94, 94, 113, 114, 114, 114, 116, 116, 117, 117, 118, 118, 118, 119, 119, 120, 125, 126, 153, 163, 165, 166, 210, 213, 213, 218, 218, 230, 231, 236, 236, 243, 244, 253], "ζ = 1/4*": [16, 18, 27, 29, 29, 32, 36, 39, 39, 42, 45, 46, 46, 49, 50, 51, 51, 51, 52, 52, 53, 53, 55, 55, 60, 60, 61, 62, 62, 63, 63, 64, 67, 67, 67, 69, 69, 73, 73, 74, 80, 80, 83, 87, 87, 89, 90, 91, 92, 93, 93, 95, 111, 113, 113, 116, 116, 117, 117, 117, 118, 118, 118, 118, 119, 120, 123, 125, 151, 158, 163, 164, 205, 212, 214, 216, 218, 230, 231, 234, 236, 238, 239, 253], "ζ = 1/2": [26, 28, 34, 34, 35, 40, 41, 41, 42, 44, 44, 45, 49, 50, 51, 52, 53, 53, 54, 54, 54, 55, 57, 59, 60, 61, 63, 63, 63, 63, 64, 65, 66, 67, 69, 71, 72, 72, 75, 76, 83, 83, 83, 85, 86, 88, 90, 90, 91, 91, 94, 95, 110, 110, 113, 115, 116, 116, 116, 117, 117, 117, 118, 119, 121, 122, 123, 126, 149, 152, 161, 161, 202, 208, 212, 217, 218, 230, 230, 231, 232, 235, 242, 254]}, "(ζ, ζ, 0)": {"ζ = 0": [0, 0, 0, 20, 20, 24, 24, 34, 35, 36, 46, 46, 47, 47, 49, 49, 50, 51, 51, 53, 53, 53, 57, 57, 58, 59, 59, 60, 60, 61, 63, 63, 63, 65, 67, 68, 69, 72, 72, 73, 77, 78, 85, 88, 88, 88, 91, 91, 92, 93, 94, 94, 113, 114, 114, 114, 116, 116, 117, 117, 118, 118, 118, 119, 119, 120, 125, 126, 153, 163, 165, 166, 210, 213, 213, 218, 218, 230, 231, 236, 236, 243, 244, 253], "ζ = 1/3*": [32, 32, 34, 40, 40, 41, 41, 43, 43, 45, 46, 46, 46, 46, 49, 51, 52, 52, 54, 54, 55, 58, 59, 59, 60, 60, 62, 62, 63, 64, 67, 67, 67, 67, 68, 69, 69, 73, 75, 75, 82, 82, 85, 85, 87, 87, 89, 89, 92, 92, 94, 94, 110, 110, 114, 116, 116, 116, 116, 117, 117, 117, 117, 120, 121, 121, 124, 124, 150, 150, 160, 160, 203, 204, 216, 217, 217, 229, 231, 231, 237, 238, 239, 249], "ζ = 1/2": [26, 28, 34, 34, 35, 40, 41, 41, 42, 44, 44, 45, 49, 50, 51, 52, 53, 53, 54, 54, 54, 55, 57, 59, 60, 61, 63, 63, 63, 63, 64, 65, 66, 67, 69, 71, 72, 72, 75, 76, 83, 83, 83, 85, 86, 88, 90, 90, 91, 91, 94, 95, 110, 110, 113, 115, 116, 116, 116, 117, 117, 117, 118, 119, 121, 122, 123, 126, 149, 152, 161, 161, 202, 208, 212, 217, 218, 230, 230, 231, 232, 235, 242, 254]}, "(0, 0, ζ)": {"ζ = 0": [0, 0, 0, 20, 20, 24, 24, 34, 35, 36, 46, 46, 46, 47, 49, 49, 50, 51, 51, 53, 53, 54, 57, 58, 59, 59, 60, 60, 61, 61, 63, 63, 63, 66, 67, 67, 68, 69, 72, 72, 77, 78, 85, 88, 88, 88, 91, 91, 92, 93, 94, 94, 114, 114, 114, 114, 116, 116, 117, 117, 118, 118, 118, 118, 119, 119, 125, 126, 161, 163, 165, 166, 213, 213, 218, 218, 230, 231, 233, 236, 236, 236, 243, 244], "ζ = 1/4*": [6, 6, 12, 16, 17, 27, 27, 32, 33, 33, 46, 47, 47, 47, 48, 49, 49, 50, 53, 53, 53, 54, 56, 56, 59, 60, 61, 61, 61, 62, 62, 63, 63, 65, 66, 66, 69, 70, 72, 72, 77, 78, 85, 88, 88, 89, 90, 90, 93, 93, 94, 94, 114, 114, 114, 114, 116, 116, 117, 117, 118, 118, 118, 118, 119, 119, 125, 126, 161, 163, 165, 166, 213, 214, 217, 217, 232, 232, 234, 236, 236, 236, 243, 244], "ζ = 1/2": [11, 11, 11, 11, 23, 23, 31, 31, 31, 31, 48, 48, 48, 48, 48, 48, 48, 48, 54, 54, 54, 54, 54, 54, 60, 60, 62, 62, 62, 62, 63, 63, 64, 64, 65, 65, 70, 70, 71, 71, 78, 78, 86, 86, 89, 89, 89, 89, 93, 93, 94, 94, 114, 114, 115, 115, 115, 115, 117, 117, 117, 117, 118, 118, 119, 119, 125, 125, 162, 162, 166, 166, 215, 215, 215, 215, 234, 234, 234, 234, 235, 235, 244, 244]}}, "density_of_states": {"bin_width_cm-1": 20, "percent_of_modes": [1, 8, 21, 19, 14, 15, 4, 2, 3, 0, 6, 6, 3]}, "mean_frequency_cm-1": 100, "mean_frequency_by_element_cm-1": {"Cs": 53, "Fe": 176, "Br": 99}, "debye_temperature_of_the_mean_frequency_K": 192, "widest_gap_cm-1": 36, "branch_groups": [{"branches": 52, "range_cm-1": [0, 95], "kinetic_energy_percent": {"Br": 61, "Cs": 34}}, {"branches": 16, "range_cm-1": [110, 126], "kinetic_energy_percent": {"Br": 92}}, {"branches": 4, "range_cm-1": [149, 166], "kinetic_energy_percent": {"Br": 83, "Fe": 17}}, {"branches": 12, "range_cm-1": [202, 254], "kinetic_energy_percent": {"Fe": 63, "Br": 37}}], "zero_point_energy_meV_per_atom": 18.6, "vibrational_free_energy_meV_per_atom": {"50 K": 17, "100 K": 8, "200 K": -25, "298 K": -69, "600 K": -248, "1000 K": -546}, "vibrational_entropy_J_per_K_mol_atoms": {"50 K": 10.5, "100 K": 22.8, "200 K": 38.2, "298 K": 47.8, "600 K": 65.0, "1000 K": 77.7}, "isochoric_heat_capacity_J_per_K_mol_atoms": {"50 K": 14.4, "100 K": 20.5, "200 K": 23.6, "298 K": 24.3, "600 K": 24.8, "1000 K": 24.9}, "isochoric_specific_heat_at_298_K_J_per_g_K": 0.277, "mean_on_site_force_constant_N_per_m": {"Cs": 24, "Fe": 119, "Br": 58}, "rms_displacement_along_one_axis_at_298_K_Å": {"Cs": 0.165, "Fe": 0.139, "Br": 0.153}, "rms_displacement_along_one_axis_at_0_K_Å": {"Cs": 0.051, "Fe": 0.051, "Br": 0.053}, "rms_displacement_by_axis_at_298_K_Å": {"Cs": {"c": 0.171, "perpendicular to c": 0.162}, "Fe": {"c": 0.136, "perpendicular to c": 0.141}, "Br": {"c": 0.155, "perpendicular to c": 0.152}}}, "structure": {"cell": {"a": 7.524, "c": 18.628}, "sites": [["Cs", "2b", 0, 0, 0.25], ["Cs", "4f", "1/3", "2/3", 0.0802], ["Fe", "4f", "1/3", "2/3", 0.6548], ["Br", "6h", 0.5113, 0.0226, 0.25], ["Br", "12k", 0.1715, 0.343, 0.5875]], "relaxed_in": "r²SCAN+U+rVV10 (U = 2.5 eV on Fe)", "starting_structure": "a measured one from the Crystallography Open Database"}, "ground_state": {"method": "r²SCAN+U+rVV10", "program": "dft", "energy_above_hull_meV_per_atom": 0, "magnetic_order": "antiferromagnetic"}, "notes_on_the_results": {"notes": ["The zone's boundary is listed only where a wave doubles the cell. The softest mode there has 59% of its kinetic energy on Br and 32% on Cs, and moves the atoms mostly perpendicular to c.", "The forces are those of its calculated antiferromagnetic order at 0 K."]}, "run_times": {"this_property": ["r²SCAN+U+rVV10 single point, 110 runs (spin-polarised): from 47 s (56 atoms, 16 k-points) to 2.5 min (112 atoms, 8 k-points) on 16 vCPUs (AMD EPYC), summing to 3.0 h.", "PBEsol+U single point, 2 runs (56 atoms, spin-polarised): 19 s (6 k-points) and 41 s (30 k-points) on 16 vCPUs (AMD EPYC).", "PBEsol+U relaxation (56 atoms, 6 k-points, spin-polarised, 5 steps): 24 s on 16 vCPUs (AMD EPYC).", "PBEsol+U single point with band energies, 2 runs (56 atoms, 30 k-points, spin-polarised): 84 s (bands at 21 k-points) and 1.7 min (bands at 28 k-points) on 16 vCPUs (AMD EPYC).", "PBEsol+U DFPT permittivity and Born charges with their ground state (56 atoms, 12 k-points, further k-points of its own for the field's response, spin-polarised): 4.7 min on 16 vCPUs (AMD EPYC).", "phonopy, phonon spectrum and thermal properties from given force constants (28 atoms): 4 s on 4 vCPUs (AMD EPYC).", "phonopy, phonon density of states from given force constants (28 atoms): 2 s on 4 vCPUs (AMD EPYC).", "phonopy, phonon dispersion from given force constants (28 atoms): 2 s on 4 vCPUs (AMD EPYC).", "Together these used 50 vCPU-hours."]}}